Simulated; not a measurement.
{"formula": "K2NaScF6", "space_group": "I4/m", "property": "electric field gradients and quadrupole couplings", "method": {"name": "r²SCAN", "program": "dft", "known_error": "In our tests on 74 crystals, 83 quadrupole couplings of various elements lay typically 10% from the measured ones, and within 25% four times in five, though small ones can be far off."}, "notes": ["The gradients are for atoms at rest. Vzz is the tensor's principal value of largest size. A coupling is the size of eQVzz/h, for the isotope's tabulated quadrupole moment Q (Stone, IAEA, INDC(NDS)-0833, 2021). A site's number counts its element's sites in the structure's order.", "The remaining notes are on the crystal's structure and ground state.", "The gap of a halide in r²SCAN is typically 25 to 35% too narrow, by our tests."], "structure": {"cell": {"a": 5.918, "c": 8.524}, "sites": [["K", "4d", 0, 0.5, 0.25], ["Na", "2a", 0, 0, 0], ["Sc", "2b", 0, 0, 0.5], ["F", "4e", 0, 0, 0.2636], ["F", "8h", 0.2197, 0.3081, 0]], "relaxed_in": "r²SCAN", "starting_structure": "a calculated one from the Open Quantum Materials Database"}, "values": {"sites": {"K": {"Vzz_1e21_V_per_m2": -1.2, "asymmetry": 0.0, "isotope": "39K", "quadrupole_coupling_size_MHz": 1.74, "highest_NQR_line_MHz": 0.872}, "Na": {"Vzz_1e21_V_per_m2": 0.09, "asymmetry": 0.0, "Vzz_axis": "along c (towards a neighbouring F)", "isotope": "23Na", "quadrupole_coupling_size_MHz": 0.225, "highest_NQR_line_MHz": 0.113}, "Sc": {"Vzz_1e21_V_per_m2": 0.22, "asymmetry": 0.0, "isotope": "45Sc", "quadrupole_coupling_size_MHz": 1.18, "highest_NQR_line_MHz": 0.254}, "F1": {"Vzz_1e21_V_per_m2": 1.64, "asymmetry": 0.0}, "F2": {"Vzz_1e21_V_per_m2": 1.84, "asymmetry": 0.23}}}, "ground_state": {"method": "r²SCAN", "program": "dft", "energy_above_hull_meV_per_atom": 0, "magnetic_order": "none"}, "run_times": {"this_property": ["r²SCAN single point with electric field gradients (10 atoms, 245 k-points): 12 s on 4 vCPUs (Intel Xeon)."]}}